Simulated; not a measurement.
{"formula": "Eu3Ge5", "space_group": "Cmcm", "property": "Mössbauer parameters", "of": {"nucleus": "151Eu"}, "method": {"name": "r²SCAN", "program": "dft", "known_error": "In our tests its isomer shifts missed 26 measured ones by 1.3 mm/s on average, of a range of 14."}, "notes": ["The parameters are for atoms at rest. Velocities are for the γ ray of 21.54 keV. The coupling is eQVzz, for the ground level's tabulated quadrupole moment Q of +903 mb (Stone, IAEA, INDC(NDS)-0833, 2021). A site's number counts its element's sites in the structure's order.", "The isomer shift is against EuF₃, from the density at the nucleus by a straight line that is fitted to the measured shifts of 26 sites. It spreads the shifts of Eu(II) about half as widely again as they are measured. For Eu(III) it has held only in oxides and a fluoride. Beside Cl and Br, r²SCAN left that ion partly divalent, and its shift 4 mm/s too low. We haven't compared this nucleus's calculated couplings with measured ones.", "Spin–orbit coupling is left out, which can move the gradients at and beside Eu. In our tests it moved some heavy elements' by next to nothing, and Bi's in Bi₂Se₃ by over half.", "The gradients are those of the magnetic state, whose order, uneven filling of the orbitals or slight distortion can give a site a gradient or an asymmetry that the structure's symmetry forbids.", "In a metal, Eu that is really trivalent or of intermediate valence can come out too nearly divalent, with a shift that is several mm/s too low.", "A range runs over a site's atoms, which the magnetic state makes differ.", "The remaining notes are on the crystal's structure and ground state.", "r²SCAN puts Eu's filled 4f levels too high, which narrows the gap of a compound of divalent Eu or closes it, and its volume can be 5% too small.", "r²SCAN can choose the wrong magnetic order in a metal."], "caution": "The crystal's structure or ground state is in some doubt; see the notes after the results.", "values": {"sites": {"Eu1": {"isomer_shift_mm_per_s": -8.7, "quadrupole_coupling_mm_per_s": -2.8, "Vzz_1e21_V_per_m2": -2.23, "asymmetry": 0.07, "Vzz_axis": "along c (towards a neighbouring Ge)"}, "Eu2": {"isomer_shift_mm_per_s": -9.3, "quadrupole_coupling_mm_per_s": {"from": 3.5, "to": 3.84}, "Vzz_1e21_V_per_m2": {"from": 2.79, "to": 3.05}, "asymmetry": {"from": 0.27, "to": 0.29}, "Vzz_axis": "at 67° to its shortest bond (to Ge)"}}, "mean_isomer_shift_mm_per_s": -9.1}, "structure": {"cell": {"a": 9.686, "b": 7.912, "c": 9.726}, "sites": [["Eu", "4c", 0, 0.153, 0.25], ["Eu", "8e", 0.2941, 0, 0], ["Ge", "4c", 0, 0.5528, 0.25], ["Ge", "8f", 0, 0.1931, 0.5593], ["Ge", "8g", 0.1914, 0.7867, 0.25]], "relaxed_in": "r²SCAN", "starting_structure": "a calculated one from the Materials Project"}, "ground_state": {"method": "r²SCAN", "program": "dft", "energy_above_hull_meV_per_atom": 0, "magnetic_order": "ferrimagnetic", "kind_of_order_is_decided_in_this_method": false}, "notes_on_the_results": {"notes": ["No hyperfine field is given, since in our tests at Eu and Gd its contact part was 3 to 8 times the whole measured field.", "The remaining notes are on the crystal's structure and ground state.", "Only estimates put some other structures of this formula higher, so one may still be lower. They rest partly on a stored DFT result in the DFT code's r²SCAN+rVV10, shifted by a fit to the scale of the DFT code's r²SCAN, and partly on a structure that a learned potential relaxed, and DFT didn't.", "The magnetic order is undecided, since the lowest states are too close to rank with confidence."]}, "run_times": {"this_property": ["r²SCAN single point with electric field gradients, 2 runs (16 atoms, spin-polarised): 2.4 min (240 k-points) and 3.8 min (500 k-points) on 16 vCPUs (AMD EPYC)."]}}